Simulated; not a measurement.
{"title": "Ligand's substitution by a radical, on AlN(10-10), with one NH₂ on each top Al and one H on each top N: first AlCl₃ monomer binds at N–H and loses Cl as HCl; and in this step the radical NH₂ replaces the grafted group's Cl, which leaves as a radical", "sort": "ligand's substitution by a radical", "process": "Steps of this sort occur in a plasma's half-cycle of atomic layer deposition. These molecules and this surface are one of many combinations that were calculated for comparison, and need not be a working process.", "equation": "N–AlCl₂* + NH₂ → N–AlCl(NH₂)* + Cl", "notation": "A star marks what is bound to the surface. The atoms before a grafted atom count the surface's hydrogens that its ligands have taken, and it may be bonded to more.", "surface": "AlN(10-10), with one NH₂ on each top Al and one H on each top N, carrying the product of N–H* + AlCl₃ → N–AlCl₂* + HCl. Its Al atom is bonded to one N and two NH₂ of the face's own", "molecules": ["AlCl₃, aluminium trichloride", "NH₂, amino radical"], "series": [{"series": "on AlN(10-10), with one NH₂ on each top Al and one H on each top N: first AlL₃ binds at N–H and loses L as HL; and in this step the radical NH₂ replaces the grafted group's L, which leaves as a radical", "what_changes": "the ligand L", "here": "Cl"}, {"series": "on AlN(10-10), with one NH₂ on each top Al and one H on each top N: first AlCl₃ monomer binds at N–H and loses Cl as HCl; and in this step the radical R replaces the grafted group's Cl, which leaves as a radical", "what_changes": "the radical R", "here": "NH₂"}], "method": {"slab": "The slab was cut from the bulk crystal, with 4 bilayers and the same ending on its back. That and the lowest 2 bilayers are held. The best arrangements from annealing with the learned potential PET-MAD-S were at most 0.01 eV lower in DFT. The cell has r²SCAN+rVV10's own lattice constants. For this record DFT relaxed all but the 72 held atoms of the slab's 146 (Al₄₉N₆₀H₃₅Cl₂), in a periodic cell of 10.56 by 9.95 Å at 118° (0.93 nm²) that is 30 Å high. Any DFT that went into making the slab beforehand, as for its lattice constants, was done in our DFT code, another plane-wave PAW code.", "dft": "Plane-wave PAW DFT in VASP 6.6.1, with a cutoff of 500 eV, the Γ point alone, Gaussian smearing of 0.01 eV and a dipole correction. Each gas is one molecule in a box, at the same cutoff. The PAW datasets are VASP's Al, Cl_h, H_GW and N_GW_new, whose projectors are applied in real space on slabs. Structures were converged on r²SCAN+rVV10's own forces, to 0.03 eV/Å unless a doubt says otherwise, by our optimiser, in which a learned potential only chooses the next point. Each energy is then a single point from a fresh start, with its total moment held at a whole number. Where a closed shell on a slab had orbitals that polarise easily, or a narrow gap, a start with opposed moments was tried too, and a triplet if that won, if the gap was narrow or, in r²SCAN+rVV10, if one atom had filled and empty levels close together. A molecule with a small gap was tried at other total moments. Other methods began from r²SCAN+rVV10's moments, and on a slab kept an open shell's total. The lowest state is given, and that search can miss a lower one. The values in HSE06-D3(BJ), rev-vdW-DF2 and RPBE are such single points on r²SCAN+rVV10's structures, and not those methods' own minima or saddles. RPBE has no dispersion term, so can put a state that dispersion binds, as it does a large adsorbed molecule, far too high. Short launches in RPBE start each run, seed its spins, and print the charges of r²SCAN+rVV10's orbitals, which they then hold still. Their energies and forces, of which VASP can warn, aren't used.", "search": "Paths were searched with the potential PET-MAD (PET-MAD-S 1.6, learned from r²SCAN without spin), with D3(BJ) added. From 2 choices of reacting atoms it relaxed 301 poses with the bonds half made, tried to climb from 19 of them to saddles, and drove the bonds from 78 other starts, and found 1 path. One of the lowest paths was then tried in DFT. Each saddle has a negative curvature in DFT, and was followed down on both sides. A lower path, or another reaction altogether, may exist. Any barrier between the gas and the path's start wasn't searched for in DFT.", "zero_point_terms": "They are harmonic, from the vibrations of 13 atoms at and around the reacting bonds, with all the others held. Each is for r²SCAN+rVV10's own states, and needn't suit a method whose value is between others. DFT's are from central differences of 0.03 Å, which soften the turning of an X–H, so that a free H₂'s or HF's reads up to about 200i cm⁻¹. "}, "known_errors": ["This sort of step hasn't been checked against measurements. Where 17 of our saddles' energies from the gas were set against experiments, mostly for small molecules on silicon and metals, r²SCAN+rVV10 was off by 0.38 eV on average (70% of their mean size), and too low in 16. On the same structures the error was 0.30 eV (55%) in rev-vdW-DF2, 0.28 eV (51%) in RPBE. These checks, and any counts of repeated searches, are from calculations in our DFT code, another code. On our DFT code's structures for 81 cases, VASP's barriers and energies differed from that code's by a mean 0.016 eV in r²SCAN+rVV10 (1.4% of their mean size), by 0.009 eV or less in HSE06-D3(BJ) and RPBE (under 1%), and by 0.031 eV in rev-vdW-DF2 (3%). In the 38 quickest of 64 cases that were repeated whole, r²SCAN+rVV10's values differed by a median 0.013 eV (1%). But three of those searches ended with another path or site, and had values up to fourfold, or 1.5 eV, apart.", "In 97 random steps of this kind, searched with one potential, a second search with twice the tries found a path more than 0.1 eV lower, or one with no barrier, in 16, where barriers averaged 0.9 eV. Three slower ones hadn't ended, and neither search can find a mechanism that wasn't among its routes.", "In our DFT code, a finer k-mesh moved barriers and reaction energies by under 0.01 eV on average (under 1%), and by 0.17 eV at most.", "Energies are electronic ones, extrapolated to no smearing, with no zero-point, thermal or entropy terms and no spin–orbit coupling. They hold for this slab and coverage, and the slab's size wasn't varied for this case."], "doubts": ["Some of these results are doubtful; see the notes after them."], "reacting_bonds": {"site_and_mechanism": "at the grafted Al", "bonds_to_form": ["Al144–N147"], "bonds_to_break": ["Al144–Cl146"]}, "outcome": "One saddle was found on the path. The path's largest rise is from the path's end to the products apart.", "values": [{"quantity": "barrier", "definition": "The energy of the saddle less that of the adsorbed complex. The path itself starts 0.03 eV above the latter, and no barrier between those two was calculated.", "eV": {"r²SCAN+rVV10": 0.49, "HSE06-D3(BJ)": 0.53, "rev-vdW-DF2": 0.38, "RPBE": 0.62}, "agreement": "The slab's 3 methods with dispersion span 0.15 eV, or 31% of r²SCAN+rVV10's value.", "zero_point_term_to_add_eV": {"r²SCAN+rVV10": 0.04}}, {"quantity": "saddle's energy from the gas", "definition": "The energy of the saddle less that of the reactants apart. It's negative where the saddle lies below the gas's level.", "eV": {"r²SCAN+rVV10": 0.23, "HSE06-D3(BJ)": 0.29, "rev-vdW-DF2": 0.11, "RPBE": 0.59}, "agreement": "The slab's 3 methods with dispersion agree on the sign, and span 0.18 eV, or 78% of r²SCAN+rVV10's value. RPBE, without dispersion, has the same sign as r²SCAN+rVV10.", "zero_point_term_to_add_eV": {"r²SCAN+rVV10": 0.09}}, {"quantity": "reverse barrier", "definition": "The energy of the saddle less that of the path's end.", "eV": {"r²SCAN+rVV10": 0.86, "HSE06-D3(BJ)": 0.78, "rev-vdW-DF2": 0.91, "RPBE": 0.84}, "agreement": "The slab's 3 methods with dispersion span 0.13 eV, or 15% of r²SCAN+rVV10's value.", "zero_point_term_to_add_eV": {"r²SCAN+rVV10": -0.08}}, {"quantity": "largest rise", "definition": "Each method's own largest rise from one state to a later one, between the reactants and the products, among the states that it calculated. In r²SCAN+rVV10 it's from the path's end to the products apart.", "eV": {"r²SCAN+rVV10": 1.46, "HSE06-D3(BJ)": 1.3, "rev-vdW-DF2": 1.5, "RPBE": 1.01}, "agreement": "The slab's 3 methods with dispersion span 0.20 eV, or 14% of r²SCAN+rVV10's value.", "zero_point_term_to_add_eV": {"r²SCAN+rVV10": -0.02}}, {"quantity": "adsorption energy", "definition": "The energy of the adsorbed complex less that of the reactants apart. It's negative where the gas binds, before it reacts. Only places near the reacting sites were searched.", "eV": {"r²SCAN+rVV10": -0.26, "HSE06-D3(BJ)": -0.24, "rev-vdW-DF2": -0.26, "RPBE": -0.04}, "agreement": "The slab's 3 methods with dispersion agree on the sign, and span 0.02 eV, or 8% of r²SCAN+rVV10's value. RPBE, without dispersion, has the same sign as r²SCAN+rVV10.", "zero_point_term_to_add_eV": {"r²SCAN+rVV10": 0.06}}, {"quantity": "reaction energy", "definition": "The energy of the products apart less that of the reactants apart. It's negative where the step releases energy. The surface after was relaxed from this path's end, and may not be in its lowest form.", "eV": {"r²SCAN+rVV10": 0.83, "HSE06-D3(BJ)": 0.81, "rev-vdW-DF2": 0.7, "RPBE": 0.75}, "agreement": "The slab's 3 methods with dispersion agree on the sign, and span 0.13 eV, or 16% of r²SCAN+rVV10's value. RPBE, without dispersion, has the same sign as r²SCAN+rVV10.", "zero_point_term_to_add_eV": {"r²SCAN+rVV10": 0.16}}, {"quantity": "reaction energy before anything leaves", "definition": "The energy of the path's end less that of the reactants apart.", "eV": {"r²SCAN+rVV10": -0.63, "HSE06-D3(BJ)": -0.49, "rev-vdW-DF2": -0.8, "RPBE": -0.26}, "agreement": "The slab's 3 methods with dispersion agree on the sign, and span 0.31 eV, or 49% of r²SCAN+rVV10's value. RPBE, without dispersion, has the same sign as r²SCAN+rVV10.", "zero_point_term_to_add_eV": {"r²SCAN+rVV10": 0.17}}, {"quantity": "desorption energy of what leaves", "definition": "The energy of the products apart less that of the path's end. It includes the surface's relaxation afterwards, and no barrier to it was searched for.", "eV": {"r²SCAN+rVV10": 1.46, "HSE06-D3(BJ)": 1.3, "rev-vdW-DF2": 1.5, "RPBE": 1.01}, "agreement": "The slab's 3 methods with dispersion agree on the sign, and span 0.20 eV, or 14% of r²SCAN+rVV10's value. RPBE, without dispersion, has the same sign as r²SCAN+rVV10.", "zero_point_term_to_add_eV": {"r²SCAN+rVV10": -0.02}}], "rate_constants": {"about": "log₁₀ of rates in s⁻¹ over one saddle at one site, by harmonic transition-state theory. Each takes its method's energies, and r²SCAN+rVV10's quantum vibrations of the atoms that the zero-point terms cover, with those under 50 cm⁻¹ raised to that. The spread is that of the methods with dispersion. It isn't the whole error, since tunnelling, other paths, anharmonic motion and the other atoms' entropy are left out. None is given where a barrier is too low for the theory, or from a molecule that the method binds by under 3kT. They haven't been checked against measurements, and aren't rates of growth or etching.", "tables": [{"of": "From the gas over the saddle. It's for a free site and an ideal gas at 1 Torr, and holds while adsorbed molecules mostly desorb again. None is given where they would mostly fill the site. The products lie above this saddle, so the whole step can be far slower.", "rates": [{"celsius": 100, "log10_per_second": {"r²SCAN+rVV10": -1.4, "HSE06-D3(BJ)": -2.3, "rev-vdW-DF2": 0.1, "RPBE": -6.3}, "spread_in_decades": 2.4}, {"celsius": 200, "log10_per_second": {"r²SCAN+rVV10": -0.5, "HSE06-D3(BJ)": -1.2, "rev-vdW-DF2": 0.7, "RPBE": -4.3}, "spread_in_decades": 1.9}, {"celsius": 300, "log10_per_second": {"r²SCAN+rVV10": 0.1, "HSE06-D3(BJ)": -0.4, "rev-vdW-DF2": 1.1, "RPBE": -3.0}, "spread_in_decades": 1.5}, {"celsius": 400, "log10_per_second": {"r²SCAN+rVV10": 0.6, "HSE06-D3(BJ)": 0.1, "rev-vdW-DF2": 1.4, "RPBE": -2.1}, "spread_in_decades": 1.3}]}, {"of": "From the adsorbed complex over the saddle. The molecule can desorb instead, so this doesn't rank gases by how readily they react. The products lie above this saddle, so the whole step can be far slower.", "rates": [{"celsius": 100, "log10_per_second": {"r²SCAN+rVV10": 4.5, "HSE06-D3(BJ)": 4.0, "rev-vdW-DF2": 6.0, "RPBE": null}, "spread_in_decades": 2.0}, {"celsius": 200, "log10_per_second": {"r²SCAN+rVV10": 5.9, "HSE06-D3(BJ)": 5.5, "rev-vdW-DF2": 7.1, "RPBE": null}, "spread_in_decades": 1.6}, {"celsius": 300, "log10_per_second": {"r²SCAN+rVV10": 6.8, "HSE06-D3(BJ)": 6.5, "rev-vdW-DF2": 7.8, "RPBE": null}, "spread_in_decades": 1.3}, {"celsius": 400, "log10_per_second": {"r²SCAN+rVV10": 7.5, "HSE06-D3(BJ)": 7.2, "rev-vdW-DF2": 8.3, "RPBE": null}, "spread_in_decades": 1.1}]}, {"of": "Backwards from the path's end over the saddle. The molecule can desorb instead, so this doesn't rank gases by how readily they react.", "rates": [{"celsius": 100, "log10_per_second": {"r²SCAN+rVV10": 2.5, "HSE06-D3(BJ)": 3.6, "rev-vdW-DF2": 1.8, "RPBE": 2.7}, "spread_in_decades": 1.8}, {"celsius": 200, "log10_per_second": {"r²SCAN+rVV10": 4.9, "HSE06-D3(BJ)": 5.7, "rev-vdW-DF2": 4.3, "RPBE": 5.0}, "spread_in_decades": 1.4}, {"celsius": 300, "log10_per_second": {"r²SCAN+rVV10": 6.4, "HSE06-D3(BJ)": 7.1, "rev-vdW-DF2": 5.9, "RPBE": 6.5}, "spread_in_decades": 1.2}, {"celsius": 400, "log10_per_second": {"r²SCAN+rVV10": 7.5, "HSE06-D3(BJ)": 8.1, "rev-vdW-DF2": 7.1, "RPBE": 7.6}, "spread_in_decades": 1.0}]}]}, "notes": ["A separate search over sites and conformers found no product of this equation alone that lies more than 0.05 eV below this path's.", "The first search's path had its top at +0.59 eV from the reactants apart in r²SCAN+rVV10, and a saddle at which none of the step's bonds was clearly changing. So the search was repeated from another seed. This record gives the second path. The first's last energy is +2.02 eV.", "HSE06-D3(BJ)'s exact exchange is on VASP's coarser grid (PRECFOCK = Fast). "], "states": {"about": "All of these are r²SCAN+rVV10's, unless a key names another method. An atom's number is its place in the cell, and a bonded neighbour is any atom within about 1.3 times the sum of the covalent radii, which at a saddle can be a mere contact. Energies count from the surface before the step, with any arriving gas far away. An imaginary wavenumber is from DFT's curvature along a direction that the optimiser's model gave, so its size is roughly a lower limit. Stiff vibrations are the harmonic ones above 1300 cm⁻¹, of the atoms around the reacting bonds alone. An atom's moment is that within its Voronoi cell. A slab's gap and edges are those of the whole thin slab at its k-points, surface states and underside included, so they aren't the material's own. Where a molecule has no bound empty level, its LUMO is a state of its box. The dipole is the whole cell's, and is positive where its positive end is on top. Bader's charges are from VASP's smooth valence density, in basins that critic2 found, and in tests lay up to 0.23 e from those of our DFT code (about 6% of Si's, and 10% of H's). ", "in_order": [{"state": "the surface before the step", "is": "a minimum", "lengths_Å": {"Al144–Cl146": 2.21}, "stiff_vibrations_per_cm": [1529, 1571, 3328, 3399, 3451, 3519], "bonded_neighbours_Å": {"Al144": "N93 1.93, N106 2.04, N103 2.14, Cl146 2.21, Cl145 2.21", "Cl146": "Al144 2.21"}, "bader_charges_e": {"Al144": 2.42, "Cl146": -0.81}, "gap_eV": {"r²SCAN+rVV10": 4.01, "HSE06-D3(BJ)": 4.76}, "band_edges_from_the_vacuum_eV": {"r²SCAN+rVV10": {"highest_filled": -6.15, "lowest_empty": -2.15}, "HSE06-D3(BJ)": {"highest_filled": -6.83, "lowest_empty": -2.08}}, "dipole_e_Å": -0.54}, {"state": "the arriving gas", "is": "a molecule of NH₂", "stiff_vibrations_per_cm": [1527, 3339, 3430], "bonded_neighbours_Å": {"N147": "H148 1.03, H149 1.03"}, "bader_charges_e": {"N147": -0.76}, "moments_muB": {"molecule": 1.0, "N147": 0.86}, "homo_lumo_gap_eV": {"r²SCAN+rVV10": 3.94, "HSE06-D3(BJ)": 5.16}}, {"state": "the adsorbed complex", "is": "a minimum off the path, the lowest that was found with the gas whole, which may lie at another site", "energy_eV": -0.26, "lengths_Å": {"N147–H107": 2.21, "N147–Cl145": 3.1}, "bonded_neighbours_Å": {"H107": "N106 1.02", "Cl145": "Al144 2.22", "N147": "H149 1.03, H148 1.03"}, "bader_charges_e": {"H107": 0.47, "Cl145": -0.8, "N147": -0.83, "sum over the atoms from the gas": -0.01}, "moments_muB": {"cell": 1.0, "N147": 0.83}, "gap_eV": {"r²SCAN+rVV10": 2.02, "HSE06-D3(BJ)": 3.09}, "dipole_e_Å": -0.32}, {"state": "the path's start", "is": "a minimum", "energy_eV": -0.23, "lengths_Å": {"Al144–N147": 3.85, "Al144–Cl146": 2.22}}, {"state": "the saddle", "is": "a saddle", "energy_eV": 0.23, "lengths_Å": {"Al144–N147": 2.5, "Al144–Cl146": 2.33}, "angles_deg": {"Cl146–Al144–N147": 64}, "bonded_neighbours_Å": {"Al144": "N93 1.99, N106 2.00, N103 2.14, N147 2.50, Cl145 2.27, Cl146 2.33", "Cl146": "Al144 2.33", "N147": "H149 1.02, H148 1.02, Al144 2.50"}, "bader_charges_e": {"Al144": 2.44, "Cl146": -0.73, "N147": -0.91}, "moments_muB": {"cell": 1.0, "N147": 0.75, "Cl146": 0.13}, "gap_eV": {"r²SCAN+rVV10": 2.03, "HSE06-D3(BJ)": 3.06}, "dipole_e_Å": -0.06}, {"state": "the path's end", "is": "a minimum", "energy_eV": -0.63, "lengths_Å": {"Al144–N147": 1.93, "Al144–Cl146": 4.23}, "bonded_neighbours_Å": {"Al144": "N93 1.92, N147 1.93, N106 2.03, N103 2.11, Cl145 2.22", "Cl146": "none", "N147": "H149 1.02, H148 1.02, Al144 1.93"}, "bader_charges_e": {"Al144": 2.44, "Cl146": -0.54, "N147": -1.21}, "moments_muB": {"cell": 1.0, "N147": 0.55, "Cl146": 0.34}, "gap_eV": {"r²SCAN+rVV10": 0.89, "HSE06-D3(BJ)": 1.91}, "dipole_e_Å": -0.46}, {"state": "the surface after the step", "is": "a minimum", "lengths_Å": {"Al144–N147": 1.85}, "bonded_neighbours_Å": {"Al144": "N147 1.85, N93 1.94, N106 2.06, N103 2.18, Cl145 2.24", "N147": "H149 1.01, H148 1.02, Al144 1.85"}, "bader_charges_e": {"Al144": 2.43, "N147": -1.56}, "gap_eV": {"r²SCAN+rVV10": 4.05, "HSE06-D3(BJ)": 4.81}, "band_edges_from_the_vacuum_eV": {"r²SCAN+rVV10": {"highest_filled": -5.7, "lowest_empty": -1.65}, "HSE06-D3(BJ)": {"highest_filled": -6.38, "lowest_empty": -1.57}}, "dipole_e_Å": -0.28}, {"state": "the leaving gas", "is": "an atom of Cl", "bonded_neighbours_Å": {"Cl146": "none"}, "bader_charges_e": {"Cl146": 0.0}, "moments_muB": {"molecule": 1.0, "Cl146": 1.0}}]}, "structures": {"about": "Positions in Å of the reacting groups and the atoms that hold them, with the vacuum along +z. The slab is periodic in its plane, so two bonded atoms may be printed a cell apart. The minima and saddles are r²SCAN+rVV10's.", "the path's start": "N93 4.38 1.69 17.47; N103 5.31 -0.03 19.31; N106 3.39 3.65 19.25; Al144 4.31 1.85 19.39; Cl145 2.75 0.95 20.68; Cl146 5.92 2.64 20.70; N147 3.04 4.20 22.16; H148 3.88 4.76 22.33; H149 3.32 3.27 22.51", "the saddle": "N93 4.37 1.71 17.52; N103 5.27 0.02 19.39; N106 3.35 3.68 19.29; Al144 4.25 1.90 19.50; Cl145 2.50 0.77 20.40; Cl146 6.23 2.71 20.41; N147 4.13 2.64 21.88; H148 4.33 3.59 22.23; H149 4.50 2.01 22.60", "the path's end": "N93 4.38 1.69 17.47; N103 5.38 0.05 19.32; N106 3.41 3.68 19.25; Al144 4.34 1.88 19.38; Cl145 2.81 0.99 20.72; Cl146 7.91 3.71 20.75; N147 5.57 2.57 20.70; H148 5.38 3.43 21.20; H149 6.03 1.94 21.35"}, "notes_on_the_results": {"doubts": ["One of the potential's lowest adsorbed complexes reacted as DFT relaxed it, by this step or another, so there may be a way with no barrier, or a deeper well before the saddle."]}, "run_times": ["search for the lowest product with the learned potential PET-MAD and D3(BJ), 2 runs (148 to 149 atoms): 489 to 861 s each on 16 vCPUs (AMD EPYC).", "first guesses at the step's saddles with the learned potential PET-MAD and D3(BJ) (148 atoms): 710 s on 16 vCPUs (AMD EPYC).", "relaxations with a learned potential, and not DFT (146 atoms): 56 s on one shared H100.", "checks of the proposed structures with the learned potential PET-MAD and D3(BJ) (148 atoms): 43 s on 8 vCPUs (AMD EPYC).", "r²SCAN+rVV10 relaxation in VASP, with the learned potential PET-MAD choosing the steps, 14 runs (144 to 149 atoms): 235 to 8,264 s each on 32 vCPUs (AMD EPYC, Intel Xeon).", "r²SCAN+rVV10 single point in VASP, after a rough start in RPBE, 24 runs (144 to 149 atoms): 218 to 1,049 s each on 32 vCPUs (AMD EPYC, Intel Xeon).", "r²SCAN+rVV10 relaxation of a molecule in VASP, with the learned potential PET-MAD choosing the steps, 3 runs (1 to 4 atoms): 78 to 197 s each on 8 vCPUs (AMD EPYC, Intel Xeon).", "r²SCAN+rVV10 single point of a molecule in VASP, after a rough start in RPBE, 3 runs (1 to 4 atoms): 102 to 377 s each on 8 vCPUs (AMD EPYC).", "relaxations with the learned potential PET-MAD and D3(BJ) (146 atoms): 77 s on 16 vCPUs (Intel Xeon).", "search for the step's paths with the learned potential PET-MAD and D3(BJ), 2 runs (149 atoms): 12,290 to 23,851 s each on 16 vCPUs (AMD EPYC).", "r²SCAN+rVV10 search for saddles and their ends in VASP, with the learned potential PET-MAD choosing the steps, 2 runs (149 atoms): 10,023 to 27,892 s each on 32 vCPUs (AMD EPYC).", "rev-vdW-DF2 single point in VASP, after a rough start in RPBE, 12 runs (146 to 149 atoms): 145 to 788 s each on 16 vCPUs (AMD EPYC, Intel Xeon).", "RPBE single point in VASP, after a rough start in RPBE, 12 runs (146 to 149 atoms): 119 to 399 s each on 16 vCPUs (AMD EPYC, Intel Xeon).", "HSE06-D3(BJ) single point in VASP, after a rough start in RPBE, 12 runs (146 to 149 atoms): 368 to 5,058 s each on 32 vCPUs (AMD EPYC, Intel Xeon).", "rev-vdW-DF2 single point of a molecule in VASP, after a rough start in RPBE, 2 runs (1 to 3 atoms): 164 to 167 s each on 8 vCPUs (AMD EPYC).", "RPBE single point of a molecule in VASP, after a rough start in RPBE, 2 runs (1 to 3 atoms): 65 to 84 s each on 8 vCPUs (AMD EPYC, Intel Xeon).", "HSE06-D3(BJ) single point of a molecule in VASP, after a rough start in RPBE, 2 runs (1 to 3 atoms): 76 to 87 s each on 8 vCPUs (AMD EPYC, Intel Xeon).", "r²SCAN+rVV10 force constants by finite differences in VASP, 11 runs (146 to 149 atoms): 4,297 to 11,589 s each on 32 vCPUs (AMD EPYC, Intel Xeon).", "r²SCAN+rVV10 force constants by finite differences in VASP, 2 runs (1 to 3 atoms): 604 to 2,277 s each on 8 vCPUs (AMD EPYC, Intel Xeon)."]}